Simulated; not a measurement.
{"formula": "HfMnAl2", "space_group": "P4/mmm", "property": "magnetic ground state among collinear orders", "method": {"name": "r²SCAN", "program": "dft", "known_error": "On metals of V to Ni other than oxides and halides in our tests, it told rightly whether a magnet has a net moment or is an antiferromagnet in 82 of 96, made strong magnets' net moments 14% too large on average, and gave moments to 13 of 22 that have no magnetic order. Its competing phases and elements may have used any of our builds. Put on one zero, their energies agreed within 0.13 meV per atom in nine of ten, but about one magnetic run in fifty ended in another state."}, "notes": ["The moments are spins alone, and a site's is that within a sphere whose radius is about 0.4 of its atom's shortest bond.", "The values with spin–orbit coupling rest on a further run, with no atom moved and the spins started along c. All the others leave it out.", "Plain r²SCAN's moments in the antiferromagnetic metals that we tested were about right where the measured ones are large, but 1 to 2 μB too high where those are about 2 μB or less. Plain r²SCAN also gives moments, small or large, to many metals that have no magnetic order."], "caution": "Some of these results are doubtful; see the notes after them.", "structure": {"cell": {"a": 4.078, "c": 4.002}, "sites": [["Hf", "1a", 0, 0, 0], ["Mn", "1c", 0.5, 0.5, 0], ["Al", "2e", 0, 0.5, 0.5]], "relaxed_in": "r²SCAN", "starting_structure": "a calculated one from the Alexandria database"}, "values": {"magnetic_order": "antiferromagnetic", "kind_of_order_is_decided_in_this_method": true, "net_moment_μB_per_formula_unit": 0.0, "site_moments_μB": {"Mn": [3.63, -3.63]}, "with_spin_orbit": {"sizes_of_spin_moments_μB": {"Mn": 3.61}}, "without_it_on_the_same_k_points": {"sizes_of_spin_moments_μB": {"Mn": 3.61}}, "list_of_orders": [{"order": "the ground state's order (spins opposed in half of the Mn–Mn pairs at 4.05 Å and all at 4.06 Å)", "energy_meV_per_magnetic_atom": -6.2}, {"order": "spins opposed in half of the Mn–Mn pairs at 4.05 Å and half at 4.06 Å", "energy_meV_per_magnetic_atom": -1.5}, {"order": "parallel spins", "energy_meV_per_magnetic_atom": 0}, {"order": "spins opposed in half of the Mn–Mn pairs at 4.05 Å and none at 4.06 Å", "energy_meV_per_magnetic_atom": 20}, {"order": "spins opposed in all of the Mn–Mn pairs at 4.05 Å and all at 4.06 Å", "energy_meV_per_magnetic_atom": 62}]}, "ground_state": {"method": "r²SCAN", "program": "dft", "energy_above_hull_meV_per_atom": 83}, "notes_on_the_results": {"notes": ["By their coarse meshes of k-points, the list's energies can be several meV off.", "Spins are opposed in all of the Mn–Mn pairs at 4.00 Å and in half at 4.08 Å. The spins form alternating (101) layers, 2.9 Å apart.", "This is the lowest state found from seven collinear starts. The list's distances and energies, per Mn, are from rougher runs with fewer k-points, on the structure relaxed from parallel spins. With the two compared states relaxed and with the full k-points, this state lies 23 meV per Mn below parallel spins. The list leaves out further states, from +106 up.", "In its magnetic order, a distortion strains the crystal by up to 0.3%, which is averaged out in the structure that is given."]}}